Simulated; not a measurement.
{"formula": "Bi4TeS5", "space_group": "C2/m", "property": "phonon spectrum", "method": {"name": "harmonic phonons by finite displacements in r²SCAN+rVV10", "program": "Our DFT code for the forces and phonopy 4.13 for the interpolation, with our own scripts for the force constants and sums", "known_error": "In our tests of r²SCAN, 11 of 136 crystals with a measured structure had an imaginary mode, and in 7 crystals whose lowest mode was at 20i to 73i cm⁻¹, VASP's lay within 9 cm⁻¹ of it."}, "notes": ["The force constants are from frozen waves at 6 distinct wavevectors, on a superlattice that is at least 8 Å across.", "The LO–TO splitting is from Born charges and ε∞ found by perturbation theory in our DFT code with r²SCAN.", "The zone's boundary is listed only where a wave doubles the cell.", "The dispersion's lines are in the reciprocal axes of the conventional cell, and run from Γ up to the wave that doubles the primitive cell. A point with * is interpolated, which is least sure for the lowest branches, and can make a real mode imaginary. At ζ = 0 the longitudinal modes have their shift for that direction. On a superlattice under 10 Å across, a low mode with * can be off by half or more, as one was in our test of HfVGe.", "A negative frequency is an imaginary one.", "Wavevectors q are in the reciprocal axes of the conventional cell.", "The vibrations are calculated without spin–orbit coupling, which can shift them with such heavy atoms.", "The remaining notes are on the crystal's structure and ground state.", "The ground state's two gaps alone don't show whether spin–orbit coupling has inverted the bands.", "Without spin–orbit coupling, the gap in r²SCAN+rVV10 of a compound of Pb, Bi or Po can be far wider than the real one, as it is in PbTe and Bi₂Te₃.", "With spin–orbit coupling a gap in r²SCAN+rVV10 is usually too narrow, unless the bands are inverted, so it needn't be nearer the real one than the gap without."], "caution": "Some of these results are doubtful; see the notes after them.", "values": {"has_imaginary_modes": true, "most_imaginary_frequency_cm-1": -16, "most_imaginary_at": "Γ", "highest_frequency_cm-1": 292, "optical_frequencies_at_gamma_cm-1": [-16, 30, 32, 40, 41, 52, 53, 57, 68, 76, 93, 93, 101, 105, 126, 151, 165, 170, 188, 197, 202, 207, 221, 224, 246, 272, 284], "frequencies_at_zone_boundary_cm-1": {"q = (1, 0, 0)": [-13, 15, 18, 25, 26, 38, 43, 46, 52, 54, 69, 72, 75, 87, 92, 111, 111, 119, 169, 170, 176, 186, 197, 203, 210, 214, 243, 257, 289, 291], "q = (1, 0, 1/2)": [-7, 26, 34, 38, 41, 45, 48, 54, 56, 65, 76, 84, 90, 93, 108, 110, 110, 140, 166, 181, 181, 194, 194, 207, 214, 219, 241, 266, 282, 283], "q = (0, 0, 1/2)": [13, 21, 26, 29, 40, 41, 46, 49, 52, 58, 72, 87, 89, 101, 106, 107, 108, 129, 172, 176, 182, 188, 200, 204, 219, 232, 235, 249, 278, 279], "q = (1/2, 1/2, 0)": [25, 33, 41, 43, 47, 49, 54, 58, 69, 73, 81, 90, 94, 99, 106, 110, 114, 129, 152, 155, 182, 184, 186, 190, 200, 207, 232, 246, 269, 269], "q = (1/2, 1/2, 1/2)": [26, 36, 38, 42, 48, 49, 56, 68, 74, 76, 83, 86, 95, 109, 118, 122, 122, 130, 144, 156, 173, 184, 186, 197, 203, 204, 232, 246, 268, 273]}, "dispersion_cm-1": {"(ζ, 0, 0)": {"ζ = 0": [-13, 0, 0, 0, 29, 40, 41, 49, 52, 53, 58, 68, 77, 93, 93, 105, 121, 126, 165, 170, 181, 188, 197, 202, 207, 221, 246, 268, 283, 284], "ζ = 1/2*": [-13, 8, 12, 28, 28, 35, 40, 47, 52, 53, 63, 69, 77, 91, 92, 108, 115, 122, 167, 170, 179, 187, 197, 203, 208, 219, 243, 262, 286, 289], "ζ = 1": [-13, 15, 18, 25, 26, 38, 43, 46, 52, 54, 69, 72, 75, 87, 92, 111, 111, 119, 169, 170, 176, 186, 197, 203, 210, 214, 243, 257, 289, 291]}, "(0, ζ, 0)": {"ζ = 0": [-16, 0, 0, 0, 30, 32, 40, 41, 53, 57, 68, 76, 86, 93, 93, 101, 126, 143, 151, 165, 188, 197, 202, 207, 221, 224, 243, 246, 272, 284], "ζ = 1/2*": [26, 33, 41, 43, 47, 48, 55, 56, 72, 72, 86, 89, 92, 100, 105, 111, 114, 129, 148, 157, 181, 184, 187, 189, 202, 207, 234, 243, 269, 270], "ζ = 1": [-13, 15, 18, 25, 26, 38, 43, 46, 52, 54, 69, 72, 75, 87, 92, 111, 111, 119, 169, 170, 176, 186, 197, 203, 210, 214, 243, 257, 289, 291]}, "(0, 0, ζ)": {"ζ = 0": [0, 0, 0, 29, 29, 40, 41, 49, 52, 53, 58, 68, 93, 93, 101, 105, 119, 126, 165, 170, 174, 188, 197, 207, 216, 222, 241, 246, 273, 284], "ζ = 1/4*": [10, 18, 20, 35, 35, 37, 41, 46, 56, 61, 62, 85, 90, 92, 101, 106, 115, 126, 168, 175, 176, 189, 198, 205, 218, 226, 240, 247, 275, 282], "ζ = 1/2": [13, 21, 26, 29, 40, 41, 46, 49, 52, 58, 72, 87, 89, 101, 106, 107, 108, 129, 172, 176, 182, 188, 200, 204, 219, 232, 235, 249, 278, 279]}}, "density_of_states": {"bin_width_cm-1": 20, "percent_of_modes": [2, 11, 13, 10, 9, 10, 4, 5, 8, 9, 6, 4, 3, 5, 2], "percent_imaginary": 0.1}, "mean_frequency_cm-1": null, "zero_point_energy_meV_per_atom": null, "vibrational_entropy_J_per_K_mol_atoms": null, "isochoric_heat_capacity_J_per_K_mol_atoms": null}, "structure": {"cell": {"a": 17.809, "b": 4.118, "c": 8.388, "beta": 105.87}, "sites": [["Bi", "4i", 0.186, 0, 0.1182], ["Bi", "4i", 0.4797, 0, 0.7108], ["Te", "2a", 0, 0, 0], ["S", "2c", 0, 0, 0.5], ["S", "4i", 0.338, 0, 0.1209], ["S", "4i", 0.3309, 0, 0.6523]], "relaxed_in": "r²SCAN+rVV10", "starting_structure": "a calculated one from the Alexandria database"}, "ground_state": {"method": "r²SCAN+rVV10", "program": "our DFT code", "energy_above_hull_meV_per_atom": 134, "magnetic_order": "none"}, "notes_on_the_results": {"notes": ["There are imaginary modes at 3 of the 6 wavevectors that were calculated. The lowest calculated mode is 16i cm⁻¹ at Γ. It has 54% of its kinetic energy on S, 35% on Bi and 12% on Te. S moves furthest. So the crystal would probably distort at 0 K, unless zero-point motion prevents it. Heat can make such a structure stable, which harmonic phonons can't show.", "The optical frequencies at Γ are without the shift of the longitudinal modes, which takes none above the highest.", "The sums over the modes don't count as values, since they need every mode to be real. With every imaginary mode taken as a real one of the same size, the sums over the zone give a mean frequency of 128 cm⁻¹, a zero-point energy of 23.8 meV per atom, and at 298 K an entropy of 43.2 and a heat capacity of 23.9 J/(K·mol of atoms)."]}, "run_times": {"this_property": ["Our DFT code, r²SCAN+rVV10 single point, 90 runs: from 11 s (10 atoms, 192 k-points) to 53 s (20 atoms, 96 k-points) on 16 vCPUs (AMD EPYC), summing to 51 min.", "Our DFT code, r²SCAN DFPT permittivity and Born charges with their ground state (10 atoms, 96 k-points, 768-point k-mesh for the density and further k-points of its own for the field's response): 5.5 min on 16 vCPUs (AMD EPYC).", "phonopy, phonon spectrum and thermal properties from given force constants (10 atoms): 3 s on 4 vCPUs (AMD EPYC).", "phonopy, phonon density of states from given force constants (10 atoms): 2 s on 4 vCPUs (AMD EPYC).", "phonopy, phonon dispersion from given force constants (10 atoms): 2 s on 4 vCPUs (AMD EPYC).", "Together these used 15 vCPU-hours."]}}